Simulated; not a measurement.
{"formula": "PdSe6I2", "space_group": "P-1", "property": "Bader charges", "method": {"name": "r²SCAN+rVV10, with Bader's analysis of the density", "program": "our DFT code", "known_error": "In our tests on over 100 crystals, our DFT code's and VASP's mean charges of an element differed by 0.01 e in the median, and by about 0.3 e at most, in perchlorates, where our DFT code's match a calculation with all the electrons."}, "notes": ["Sites are numbered by element in the order of the structure's list, and are given only where an element's atoms differ by 0.05 e or more.", "A Bader charge is not an oxidation state: in a salt it's usually smaller, and in an alloy it also counts how the atoms share the space.", "Our own script averages the atoms' charges, and gives any maximum of the density on a bond between two like atoms of a non-metal or metalloid to those atoms.", "The values leave out spin–orbit coupling."], "caution": "The crystal's structure or ground state is in some doubt; see the notes after the results.", "structure": {"cell": {"a": 4.477, "b": 7.734, "c": 8.305, "alpha": 65.01, "beta": 87.17, "gamma": 81.61}, "sites": [["Pd", "1a", 0, 0, 0], ["Se", "2i", 0.0757, 0.5177, 0.7504], ["Se", "2i", 0.1497, 0.7325, 0.2828], ["Se", "2i", 0.1629, 0.2184, 0.4928], ["I", "2i", 0.4202, 0.8199, 0.8689]], "relaxed_in": "r²SCAN+rVV10", "starting_structure": "a calculated one, made by putting other elements into a structure from the Materials Project or the Crystallography Open Database and relaxing it with the learned potential PET-OMat"}, "values": {"mean_charges_e": {"Pd": 0.2, "Se": 0.05, "I": -0.25}, "charges_of_unlike_sites_e": {"Se1": 0.04, "Se2": 0.09, "Se3": 0.02}, "mean_basin_volumes_Å3": {"Pd": 19.5, "Se": 26.8, "I": 38.8}}, "ground_state": {"method": "r²SCAN+rVV10", "program": "our DFT code", "energy_above_hull_meV_per_atom": 3, "magnetic_order": "none"}, "notes_on_the_results": {"notes": ["The remaining notes are on the crystal's structure and ground state.", "Only estimates put some other structures of this formula higher, so one may still be lower. They rest partly on a stored DFT result in our DFT code's r²SCAN, shifted by a fit to the scale of our DFT code's r²SCAN+rVV10, and partly on a structure that a learned potential relaxed, and DFT didn't.", "In our tests on compounds of Rh, Ir, Pd, Pt or Au with oxygen or a halogen, so narrow a gap in r²SCAN+rVV10 was typically 45 to 65% narrower than HSE06's, which may itself be too wide."]}, "run_times": {"this_property": ["Our DFT code, r²SCAN+rVV10 single point with Bader charges (9 atoms, 168 k-points): 25 s on 16 vCPUs (Intel Xeon)."]}}